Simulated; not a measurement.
{"material": "amorphous HfSiO₄", "defect": "interstitial Cl", "method": "These results are calculated by density functional theory, in the hybrid HSE06 unless a key names another functional. The film is modelled by 6 periodic cells, with no surface, which were chosen from 8 for a low energy, a wide gap and few dangling bonds. First the learned potential PET-MAD-S 1.6 quenched them from the melt at about 70 K/ps, with springs to keep hot anions from pairing. r²SCAN then aged each by keeping whichever of over 100 local disturbances lowered it, and r²SCAN+rVV10 relaxed it to zero stress. Plain r²SCAN then relaxed its atoms once more. Each site is a random hollow of a cell. The film only relaxes about the defect, and isn't melted or annealed with it, so an impurity that was there during growth may be bonded otherwise. The search can move the defect by a bond or more, and to another place at each charge. Our plane-wave PAW DFT code relaxed each charge at fixed volume and spin, first in r²SCAN (500 eV) from distorted starts and from the neighbouring charges' structures, and then in HSE06 (450 eV) from the best of those, at Γ. Spin–orbit coupling and zero-point motion are left out. Charged cells have Kumagai and Oba's correction, and vertical levels that of Gake et al., both in our own code, with the film's dielectric constants from perturbation theory in r²SCAN, at Γ in one to three of its cells.", "known_error": "In our tests, mostly on vacancies, H and main-group guests in oxides and nitrides, a site's thermodynamic level in HSE06 moved by 0.05 eV in VASP at the same structures (root mean square), by 0.2 in a cell four times as large, and by 0.2 with 60% more starts, which moved a mean of six sites by 0.1. Most hardly moved, and a few by 1 eV or more. Those starts moved HSE06's vertical levels by 0.4 eV, and formation energies in both HSE06 and r²SCAN by 0.2, apart from two sites in Si₃N₄. Where we compared them, HSE06's gaps of such cells lay from about 1.5 eV under measured ones (SiO₂ and AlN) to about 1 over (Nb₂O₅), so whether a level near an edge is in a real film's gap isn't settled.", "check_against_measurements": "In HSE06, eleven vertical levels in amorphous oxides were 0.9 eV from measured absorption, photoemission and detrapping energies (root mean square), which misses our bar of 0.6, though an absorption also has the attraction that these leave out. The error in a change was 1.2 eV, against 2.1 for predicting none. HSE06's thermodynamic levels in two silicate glasses failed against redox potentials in melts: under 80% of pairs were in order, and changes were worse than predicting none. A melt compensates each charge and these cells don't, and the errors follow the defect's charge, by about 1 eV for each unit.", "definitions": "A level is the Fermi level at which two relaxed charges are equal in energy, whatever barrier lies between them. A vertical level keeps the atoms of its first charge, and has no attraction between electron and hole. Each method's edges are its own highest filled and lowest empty levels of the same cell with nothing added. They can be tail states, and they and the film's own traps can lie on the miscoordinated atoms that a fast quench leaves. U is the level at which a charge gains an electron less that at which it loses one. It is given only at sites where every carrier is on or beside the defect, so its mean needn't be the difference of the mean levels. A carrier counts as spread if under about half of it lies in a sphere of 15 atoms' volume. So small a cell can't hold a shallow, hydrogen-like state. A state with no unpaired electron is spin-restricted. Each method has its own state of each charge, which is the lowest that it found, except that one with a spread carrier has to be 0.7 eV lower to count, and one with a carrier trapped elsewhere 0.5 eV. Charges that weren't tried can be lower, as the film itself can trap further carriers. A bond is any contact within 0.45 Å of the covalent radii's sum that no third atom bridges at over 80°. Formation energies have the Fermi level at the method's own valence edge, and exchange atoms with Cl₂ molecules. They leave out what the glass itself gained, where undoing the defect shows a gain. An atom's spin or share is that in its Voronoi cell.", "charges_tried": ["+1", "0", "−1"], "site": "4 of 6", "place_angstrom": [9.53, 10.34, 3.42], "the_host_cells_atoms_by_number_of_bonds_in_r2scan": {"Hf": {"5": 4, "6": 9, "7": 5}, "O": {"2": 37, "3": 33, "4": 2}, "Si": {"4": 18}}, "structure_before_relaxing_made_from_the_r2scan_host": {"lattice_angstrom": [[11.671, 0.136, -0.065], [0.136, 11.793, 0.113], [-0.066, 0.114, 11.023]], "positions_angstrom": {"Hf1": [11.41, 11.2, 8.56], "Hf2": [4.65, 9.94, 5.41], "Hf3": [6.62, 8.73, 2.95], "Hf4": [5.67, 0.86, 3.98], "Hf5": [9.27, 8.8, 1.05], "Hf6": [10.23, 3.2, 1.16], "Hf7": [3.83, 8.27, 1.97], "Hf8": [5.29, 6.45, 5.55], "Hf9": [5.61, 5.52, 9.22], "Hf10": [6.31, 8.98, 8.08], "Hf11": [10.28, 2.3, 8.36], "Hf12": [6.39, 11.01, 0.47], "Hf13": [8.24, 10.66, 5.15], "Hf14": [5.71, 2.35, 0.66], "Hf15": [7.97, 11.83, 8.65], "Hf16": [9.15, 7.39, 5.7], "Hf17": [7.79, 4.68, 6.71], "Hf18": [9.25, 2.15, 4.93], "O19": [7.54, 10.64, 6.95], "O20": [0.67, 1.09, 8.43], "O21": [11.48, 3.58, 7.49], "O22": [1.17, 6.86, 9.68], "O23": [1.81, 2.32, 6.34], "O24": [0.93, 4.69, 5.54], "O25": [10.71, 7.82, 8.32], "O26": [3.38, 10.98, 4.02], "O27": [9.76, 3.53, 10.1], "O28": [8.96, 8.13, 10.3], "O29": [9.8, 1.26, 1.34], "O30": [9.29, 5.88, 3.7], "O31": [0.27, 10.84, 6.74], "O32": [4.72, 10.29, 7.57], "O33": [9.98, 5.2, 1.3], "O34": [6.14, 0.87, 2.03], "O35": [3.28, 0.73, 7.89], "O36": [2.2, 9.01, 2.75], "O37": [5.1, 0.8, 10.74], "O38": [0.75, 9.47, 9.25], "O39": [7.55, 3.04, 0.27], "O40": [1.28, 7.79, 7.23], "O41": [2.63, 3.85, 2.88], "O42": [7.49, 4.55, 8.91], "O43": [5.82, 8.44, 6.19], "O44": [0.48, 3.04, 1.47], "O45": [7.77, 3.82, 4.8], "O46": [8.24, 8.19, 7.69], "O47": [6.71, 10.28, 9.63], "O48": [8.19, 11.91, 10.83], "O49": [2.85, 3.02, 0.34], "O50": [10.01, 11.86, 4.85], "O51": [3.21, 7.4, 0.32], "O52": [4.95, 3.49, 9.88], "O53": [6.02, 0.78, 8.04], "O54": [11.15, 2.63, 5.03], "O55": [9.58, 10.19, 8.83], "O56": [1.72, 5.28, 0.78], "O57": [2.62, 9.2, 5.48], "O58": [9.0, 2.96, 6.75], "O59": [11.02, 7.04, 5.2], "O60": [4.76, 8.36, 3.94], "O61": [8.16, 2.05, 8.95], "O62": [5.77, 5.23, 7.15], "O63": [3.35, 5.34, 9.81], "O64": [4.64, 2.51, 4.15], "O65": [10.49, 0.72, 9.95], "O66": [5.55, 7.44, 8.97], "O67": [5.17, 9.63, 1.46], "O68": [9.67, 0.57, 7.51], "O69": [6.45, 5.68, 0.0], "O70": [5.45, 6.95, 2.13], "O71": [7.2, 4.95, 2.42], "O72": [1.85, 6.92, 4.72], "O73": [10.32, 10.45, 0.78], "O74": [4.59, 5.15, 4.21], "O75": [0.56, 10.4, 4.23], "O76": [7.75, 9.99, 1.79], "O77": [9.26, 3.27, 3.03], "O78": [0.17, 5.55, 3.18], "O79": [9.28, 5.81, 6.89], "O80": [6.27, 10.54, 4.17], "O81": [7.31, 6.32, 5.37], "O82": [7.77, 7.42, 1.72], "O83": [2.49, 3.04, 8.75], "O84": [10.49, 7.73, 2.14], "O85": [10.0, 9.55, 5.61], "O86": [8.04, 8.71, 4.37], "O87": [7.51, 0.94, 4.7], "O88": [4.97, 3.69, 1.9], "O89": [4.8, 0.22, 5.76], "O90": [3.67, 6.99, 6.59], "Si91": [9.37, 8.56, 8.81], "Si92": [6.72, 6.18, 1.47], "Si93": [3.33, 3.66, 9.94], "Si94": [0.61, 7.98, 8.66], "Si95": [10.43, 6.18, 2.49], "Si96": [9.82, 11.92, 0.34], "Si97": [11.12, 10.73, 5.34], "Si98": [4.7, 0.16, 7.4], "Si99": [4.22, 3.85, 3.33], "Si100": [2.11, 9.98, 4.02], "Si101": [0.49, 3.26, 6.1], "Si102": [2.05, 1.76, 7.84], "Si103": [0.53, 5.99, 4.7], "Si104": [2.3, 6.34, 10.68], "Si105": [8.12, 3.38, 9.85], "Si106": [1.89, 3.8, 1.45], "Si107": [8.33, 4.56, 3.47], "Si108": [2.34, 7.66, 6.06], "Cl109": [9.53, 10.34, 3.42]}}, "gap_in_hse06_ev": 5.93, "gap_in_r2scan_ev": 4.77, "levels": [{"charges": "+1/0", "above_valence_edge_in_hse06_ev": 2.26, "below_conduction_edge_in_hse06_ev": 3.67, "above_valence_edge_in_r2scan_ev": 1.27}, {"charges": "0/−1", "above_valence_edge_in_hse06_ev": 1.39, "below_conduction_edge_in_hse06_ev": 4.55, "above_valence_edge_in_r2scan_ev": 0.68}, {"charges": "+1/−1", "above_valence_edge_in_hse06_ev": 1.82, "below_conduction_edge_in_hse06_ev": 4.11, "above_valence_edge_in_r2scan_ev": 0.98}], "vertical_levels": [{"from_charge": "+1", "to_charge": "0", "above_valence_edge_in_hse06_ev": 5.57, "below_conduction_edge_in_hse06_ev": 0.37}, {"from_charge": "0", "to_charge": "+1", "above_valence_edge_in_hse06_ev": -0.52, "below_conduction_edge_in_hse06_ev": 6.45, "notes_on_hse06": ["Here it lies within the valence band."]}, {"from_charge": "0", "to_charge": "−1", "above_valence_edge_in_hse06_ev": 3.9, "below_conduction_edge_in_hse06_ev": 2.04}, {"from_charge": "−1", "to_charge": "0", "above_valence_edge_in_hse06_ev": 0.1, "below_conduction_edge_in_hse06_ev": 5.83}], "u_by_charge_in_hse06_ev": {"0": -0.88}, "states_in_hse06": [{"charge": "+1", "unpaired_electrons": 0, "carriers": "on or beside the defect", "lowest_of_the_charges_tried_at_fermi_levels": "below 1.82 eV", "formation_energy_in_hse06_ev": -1.4, "formation_energy_in_r2scan_ev": -0.78, "correction_included_in_hse06_ev": 0.32, "bonds_of_the_added_Cl": "O at 1.65, Hf at 2.87 Å", "new_bonds_between_anions": ["O26–Cl109 at 1.65 Å"], "unpaired_electrons_tried_in_either_method": [0, 2], "starts": {"HSE06": 2, "r²SCAN": 35}, "largest_force_ev_per_angstrom": 0.036, "relaxed_positions_of_atoms_that_moved_over_0.15_angstrom": {"Hf2": [4.71, 9.67, 5.48], "O26": [2.09, 11.65, 3.66], "O36": [2.22, 9.21, 2.57], "O40": [1.39, 7.97, 7.19], "O43": [6.08, 8.43, 6.16], "O53": [5.94, 0.74, 7.88], "O57": [2.5, 9.51, 5.2], "O60": [4.7, 8.48, 3.82], "O75": [0.14, 9.99, 4.14], "O85": [9.82, 9.51, 5.78], "O89": [4.55, 0.0, 5.64], "O90": [3.8, 7.69, 6.27], "Si97": [10.95, 10.61, 5.36], "Si98": [4.61, 0.06, 7.31], "Si100": [1.7, 10.03, 3.81], "Si108": [2.28, 7.98, 5.9], "Cl109": [15.07, 12.12, 2.64]}}, {"charge": "0", "unpaired_electrons": 1, "carriers": "on or beside the defect", "formation_energy_in_hse06_ev": 0.86, "formation_energy_in_r2scan_ev": 0.49, "bonds_of_the_added_Cl": "Hf at 2.73 Å", "atoms_with_most_spin": [{"atom": "Cl109", "spin": 0.56}, {"atom": "O26", "spin": 0.38, "from_the_added_atom_angstrom": 2.2, "bonds": "Si at 1.63, Hf at 2.18 Å"}], "other_minima": [{"uncorrected_energy_over_this_in_hse06_ev": 0.16, "unpaired_electrons": 1}], "unpaired_electrons_tried_in_either_method": [1], "starts": {"HSE06": 2, "r²SCAN": 32}, "largest_force_ev_per_angstrom": 0.034, "relaxed_positions_of_atoms_that_moved_over_0.15_angstrom": {"O26": [2.99, 10.99, 4.32], "O34": [6.38, 0.99, 2.03], "O57": [2.61, 9.06, 5.51], "O60": [4.7, 8.56, 3.82], "O64": [4.8, 2.66, 4.25], "O75": [0.37, 10.04, 4.25], "O85": [9.88, 9.51, 5.73], "O90": [3.62, 6.82, 6.66], "Si100": [1.94, 9.76, 4.1], "Cl109": [15.27, 12.34, 2.5]}}, {"charge": "−1", "unpaired_electrons": 0, "lowest_of_the_charges_tried_at_fermi_levels": "above 1.82 eV", "formation_energy_in_hse06_ev": 2.25, "formation_energy_in_r2scan_ev": 1.17, "correction_included_in_hse06_ev": 0.05, "bonds_of_the_added_Cl": "Hf at 2.44 Å", "other_minima": [{"uncorrected_energy_over_this_in_hse06_ev": 0.23, "unpaired_electrons": 0}], "unpaired_electrons_tried_in_either_method": [0], "starts": {"HSE06": 2, "r²SCAN": 25}, "largest_force_ev_per_angstrom": 0.022, "relaxed_positions_of_atoms_that_moved_over_0.15_angstrom": {"Hf7": [3.72, 8.56, 1.73], "O26": [3.35, 10.8, 3.99], "O36": [2.17, 8.72, 2.91], "O37": [5.29, 0.89, 10.7], "O40": [1.3, 7.67, 7.31], "O67": [5.39, 9.74, 1.58], "O70": [5.41, 7.12, 1.99], "O76": [7.88, 10.03, 1.85], "Si100": [2.09, 9.8, 4.08], "Cl109": [14.53, 10.54, 0.31]}}]}